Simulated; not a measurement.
{"formula": "La2Co3As4", "space_group": "P-4m2", "property": "magnetic moments under pressure", "method": {"name": "r²SCAN, from cells of slightly less and more volume with the shape and atoms relaxed, at 0 K", "program": "dft", "known_error": "In our tests of r²SCAN on three strongly magnetic metals, the net moment's fall with pressure was within 12% of the measured one in two of them, but three times too small in YFe₂, and in 29 crystals whose d ln m/d ln V was 1 or more, another meta-GGA found no magnetic order in half, and typically differed by a factor of two in the rest."}, "notes": ["The remaining notes are on the crystal's structure and ground state.", "r²SCAN puts the magnetic metals Cr, Fe and Co too low in energy beside many of their compounds, so one that has been made can seem unstable, most of all where that element is among its competing phases.", "r²SCAN can give a metal moments that are too large, or that the real one lacks, and can choose the wrong order."], "caution": "The crystal's structure or ground state is in some doubt; see the notes after the results.", "structure": {"cell": {"a": 4.118, "c": 9.863}, "sites": [["La", "2g", 0, 0.5, 0.2615], ["Co", "1a", 0, 0, 0], ["Co", "1b", 0.5, 0.5, 0], ["Co", "1c", 0.5, 0.5, 0.5], ["As", "2g", 0, 0.5, 0.6056], ["As", "2g", 0, 0.5, 0.8872]], "relaxed_in": "r²SCAN", "starting_structure": "a calculated one, made by putting other elements into a structure from the Materials Project or the Crystallography Open Database and relaxing it with the learned potential PET-OMat"}, "values": {"log_moment_slope_with_log_volume": 1.27, "hydrostatic_bulk_modulus_GPa": 103}, "ground_state": {"method": "r²SCAN", "program": "dft", "energy_above_hull_meV_per_atom": 93, "magnetic_order": "ferrimagnetic", "kind_of_order_is_decided_in_this_method": false}, "notes_on_the_results": {"notes": ["With 2% less and more volume (steps of 0.02 in ln V), and the shape and atoms relaxed, in the same magnetic order, the pressure changes by +2.17 and −1.96 GPa, which is a bulk modulus of 103 GPa. Each 1% of volume changes a by 0.26% and c by 0.48%.", "The integral of the spin density's size, which is 0.38 μB per atom, changes by −2.53% when squeezed and by +2.55% when stretched, so d ln m/d ln V is 1.27. The net moment changes by −0.013 and +0.011 μB per formula unit.", "The remaining notes are on the crystal's structure and ground state.", "The magnetic order is undecided, since the lowest states are too close to rank with confidence."]}, "run_times": {"this_property": ["r²SCAN relaxation in a fixed cell, 5 runs (9 atoms, 576 k-points, spin-polarised): from 40 s (2 steps) to 70 s (4 steps) on 16 vCPUs (Intel Xeon), summing to 4.8 min."]}}